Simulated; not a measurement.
{"formula": "Nb2WS6", "space_group": "C2/m", "property": "one free layer's structure and bands, and the energy to peel it off the crystal", "method": {"name": "r²SCAN+rVV10", "program": "dft", "known_error": "In our tests its exfoliation energies lay within the wide scatter of measurements for three crystals and 35% under the one measurement for a fourth, and of gapless layers only graphene has been compared, whose work function it put 0.3 eV too low."}, "notes": ["The layer's values leave out spin–orbit coupling.", "The shortest contact between the crystal's layers is S–S.", "The layer was relaxed with about 14 Å of vacuum between its images, keeping its symmetry, and wasn't tested for distortions or unstable vibrations. Its cell is converged to about 0.3% by its stress, with any steps made between relaxations in fixed cells.", "The space group and the ground state are the bulk crystal's, as are the sizes of the errors in the later notes, though their warnings about the method hold for the layer too."], "caution": "Some of these results are doubtful; see the notes after them.", "values": {"exfoliation_energy_meV_per_Å2": 23.4, "exfoliation_energy_meV_per_atom": 75, "exfoliation_energy_from_a_better_stacking_meV_per_Å2": 25.1, "layer_band_gap_eV": 0.0, "layer_band_overlap_eV": 0.18, "layer_work_function_eV": 5.7, "layer_magnetic_order": "none", "layer_thickness_between_outermost_nuclei_Å": 3.23, "layer_strain_when_freed_percent": {"least": 0.0, "greatest": 0.4}, "layer_spacing_in_the_crystal_Å": 6.06, "shortest_contact_between_layers_Å": 3.5}, "structure": {"free_layer": {"layer_group_in_its_standard_setting": "c2/m11", "cell": {"a": 3.367, "b": 8.772, "gamma": 101.07}, "columns": ["element", "x", "y", "height_Å"], "atoms": [["W", 0.0, 0.0, 0.0], ["Nb", 0.3504, 0.7007, -0.013], ["Nb", 0.6496, 0.2993, 0.013], ["S", 0.8895, 0.779, -1.614], ["S", 0.5474, 0.0948, -1.588], ["S", 0.2199, 0.4399, -1.351], ["S", 0.7801, 0.5601, 1.351], ["S", 0.4526, 0.9052, 1.588], ["S", 0.1105, 0.221, 1.614]], "relaxed_in": "r²SCAN+rVV10"}, "bulk_crystal": {"cell": {"a": 15.616, "b": 3.354, "c": 7.097, "beta": 109.64}, "sites": [["W", "2a", 0, 0, 0], ["Nb", "4i", 0.35, 0, 0.7007], ["S", "4i", 0.1667, 0, 0.0685], ["S", "4i", 0.172, 0, 0.5699], ["S", "4i", 0.5088, 0, 0.7547]], "relaxed_in": "r²SCAN+rVV10", "starting_structure": "a guess, made by putting other elements into a known structure and scaling its cell"}}, "ground_state": {"method": "r²SCAN+rVV10", "program": "dft", "energy_above_hull_meV_per_atom": 113, "magnetic_order": "none"}, "notes_on_the_results": {"notes": ["By an estimate from runs of rigid layers, the crystal would gain 1.7 meV/Å² by sliding its layers to another stacking.", "The layer's bands overlap only slightly, and the method makes gaps too narrow, so the real layer may have one."]}, "run_times": {"this_property": ["r²SCAN+rVV10 single point, 13 runs (9 atoms): from 10 s (119 k-points, cell with vacuum) to 28 s (1,309 k-points) on 16 vCPUs (AMD EPYC), summing to 4.9 min.", "r²SCAN+rVV10 relaxation in a fixed cell, 4 runs (9 atoms, 119 k-points, cell with vacuum): from 13 s (4 steps) to 21 s (5 steps) on 16 vCPUs (AMD EPYC), summing to 72 s.", "r²SCAN+rVV10 single point with band energies, 3 runs (9 atoms, 119 k-points, cell with vacuum): from 16 s (bands at 66 k-points) to 21 s (bands at 60 k-points) on 16 vCPUs (AMD EPYC), summing to 54 s.", "Together these used 1.9 vCPU-hours."]}}